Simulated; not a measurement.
{"formula": "LiHo3Ge2O8F2", "space_group": "C2/c", "property": "point defect", "of": {"defect": "Er on Ho's site", "site": ["Ho", "4e", 0, 0.7104, 0.25]}, "method": {"name": "r²SCAN supercell at one k-point, searched from several starting structures in PBEsol, corrected for its size, and set against HSE06's band edges, with the 4f electrons of Er held in the core, as many as Er³⁺ has", "program": "VASP 6.6.1, with our DFT code for the band edges and the permittivity, and pydefect 0.10.1 for the correction", "known_error": "This sort of defect wasn't checked systematically, but donors' levels deeper than 0.1 eV were 0.4 eV from measured ones on average, and anion vacancies' 0.6 eV; any level at which the 4f shell of Er gains or loses an electron is missing, and so is any charge that needs one; formation energies were 0.5 eV off for Schottky and Frenkel pairs, nearly all in halides, and a like calculation of neutral oxygen vacancies was 0.8 eV off."}, "notes": ["Aligned by the mean electrostatic potential, HSE06's valence-band top lies 0.78 eV below r²SCAN's, and its conduction-band bottom 0.32 eV above r²SCAN's, whose gap is 5.08 eV with the supercell's settings. The 4f electrons of Ho are held in the core, so any band edge, level or trapping that they would bring is left out. Unless it is said below, a deep level stays put while those edges move, so its depth changes by that edge's shift.", "The 4f electrons of Er are held in the core, so any band edge, level or trapping that they would bring is left out.", "F₂ and O₂ are taken as no richer than at 1000 K and 1 bar, and all else is at 0 K.", "An electron that might trap itself beside it wasn't sought. Only the nearest neighbours are listed, so longer bonds may be left out. HSE06 often makes so wide a gap too narrow, by a few tenths of an eV or, in the widest, by over 2 eV, so levels may lie further from one edge or both than is given, and one just inside the true gap may be missed. The edges' error also passes into the formation energies of charged states, and of those with a shallow or localised carrier.", "The remaining notes are on the crystal's structure and ground state.", "Ho is calculated as trivalent, with its 4f electrons held in the core, so their moment and levels are left out. Its PAW file is pslibrary's, regenerated with an added f projector that was set by agreement with VASP.", "The gap in r²SCAN is usually too narrow, but the 4f levels that are left out, above all Pr's and Tb's, can really lie inside a wide gap, and make the real one narrower still."], "caution": "Some of these results are doubtful; see the notes after them.", "structure": {"cell": {"a": 17.533, "b": 5.04, "c": 11.574, "beta": 130.71}, "sites": [["Li", "4c", 0.25, 0.25, 0], ["Ho", "4e", 0, 0.7104, 0.25], ["Ho", "8f", 0.1212, 0.2939, 0.1496], ["Ge", "8f", 0.1455, 0.2645, 0.4901], ["O", "8f", 0.0329, 0.4229, 0.4283], ["O", "8f", 0.1321, 0.0796, 0.9756], ["O", "8f", 0.1556, 0.4313, 0.3665], ["O", "8f", 0.2285, 0.4055, 0.6712], ["F", "8f", 0.0701, 0.0929, 0.6676]], "relaxed_in": "r²SCAN", "starting_structure": "a measured one from the Crystallography Open Database"}, "values": {"host_band_gap_eV": 6.18, "stable_charges": [0], "further_charges_may_be_stable": true, "transition_levels": [], "formation_energy_with_fermi_level_at_valence_band_top_eV": {"0": 0.0}, "formation_energy_with_fermi_level_in_mid_gap_eV": 0.0, "growth_for_these_energies": {"favours_the_defect": "most", "chemical_potentials_from_elements_at_0_K_eV": {"Er": -5.45, "Ho": -5.39}, "in_equilibrium_with": ["the phases into which the crystal would decompose, in its place", "solid Ho₂Ge₂O₇ from the Materials Project", "solid Er₂Ge₂O₇ (structure by analogy)"]}}, "ground_state": {"method": "r²SCAN", "program": "our DFT code", "energy_above_hull_meV_per_atom": 7, "magnetic_order_without_4f_moments": "none"}, "notes_on_the_results": {"notes": ["Charges from +2 to −2 were calculated, in a supercell of 96 atoms whose images lie 11.6 Å apart. There, at one mean-value k-point, away from Γ, VASP relaxed 17 defect structures with PBEsol, and then, with r²SCAN, the best at each charge that the defect held. A relaxation stops, often at its first step in the second functional, once it is predicted to gain under 4 meV more in the first or 8 meV in the second, and that gain is counted. One that runs out of steps may have up to 50 meV left. The size correction (after Kumagai and Oba) uses a static permittivity of 11.4 to 16.5 by axis. Of two sites it is on the one that is lowest at a charge of 0, by 0.01 eV in PBEsol. Its other charges were started only there, and on another site its levels may differ.", "At a charge of 0, it has 2 F at 2.21 Å and 6 O at 2.25 to 2.56 Å, where Ho had 2 F at 2.22 Å and 6 O at 2.27 to 2.54 Å. At a charge of −2, it has 2 F at 2.21 Å and 6 O at 2.24 to 2.62 Å, where Ho had 2 F at 2.22 Å and 6 O at 2.27 to 2.54 Å. At a charge of +1 the defect has the localised hole. It is shared by two O, which close from 2.69 to 2.32 Å and hold 42% of its orbital each. A bond forms between one Ge and one O, which close from 2.86 to 2.05 Å.", "These energies put the crystal 7 meV per atom above its competing phases of other formulas, which is within the functional's error, so it is taken as level with them, which narrows the chemical potentials' range or fixes them.", "The following capture's numbers are only for information, and aren't settled, since the energy of one of its two charges isn't. At a charge of +1 the defect can capture an electron from the conduction-band bottom, which frees 5.21 eV. The atoms then move, by 5.5 amu^½ Å in mass-weighted distance, and give 1.82 eV to phonons, so the emission peaks at 3.39 eV. Of that relaxation, 0.41 eV is the correction for the cell's size, mostly for the ions' polarisation beyond it. The motion and its forces are only those within the cell. By the forces that set off that motion, the phonons' mean energy is 49 meV, and so the Huang–Rhys factor is 37. That makes the band 0.71 eV wide at half its height in the cold, and 0.82 eV at 300 K. The two states' parabolas cross 1.6 eV up, which is the classical barrier to capture without light. Any error in HSE06's gap passes into these energies.", "At a charge of −2, but for the move of the conduction-band bottom to HSE06's, electrons are bound hardly more deeply than in the perfect crystal, if at all, and may lie on the host. So that charge isn't counted. A hole traps itself beside it by 0.96 eV, and in the perfect crystal by 0.96 eV, so the defect hardly binds it, and the energy and levels at a charge of +1 aren't counted. Whether a charge more negative than 0 is stable isn't known, since that turns on an energy that this method can't give.", "These numbers aren't settled, and are only for information. With the Fermi level at the valence-band top, the formation energy came out at −0.96 eV at a charge of +1, 5.74 eV at −1 and 10.32 eV at −2. A localised carrier's energy is from an orbital of the distorted cell without it, and moves with its band edge from r²SCAN to HSE06. Counted from the valence-band top, the runs put the level (+1/0) at 0.96 eV and the level (0/−2) at 5.16 eV."]}, "run_times": {"this_property": ["Our DFT code, r²SCAN single point (32 atoms, 24 k-points): 35 s on 4 vCPUs (Intel Xeon).", "Our DFT code, HSE06 single point (32 atoms, 24 k-points): 2.0 min on 16 vCPUs (AMD EPYC).", "Our DFT code, r²SCAN single point with band energies (32 atoms, 72 k-points, bands at 4 k-points): 17 s on 16 vCPUs (Intel Xeon).", "Our DFT code, r²SCAN DFPT Γ-point phonons, permittivity and Born charges with their ground state (32 atoms, 24 k-points, 24-point k-mesh for the field's response in a reduced basis): 26 min on 16 vCPUs (Intel Xeon).", "pydefect, finite-size charge corrections, 22 runs: 2 to 3 s each on 4 vCPUs, summing to 56 s.", "Its runs, timed or not, include those on the perfect crystal, and any on an element, but not those behind its hull of competing phases."]}}